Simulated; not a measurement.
{"formula": "SrTeO4", "space_group": "Pbcn", "property": "spin–orbit splittings at the band edges", "method": {"name": "r²SCAN with spin–orbit coupling", "program": "dft", "known_error": "In our tests on 11 semiconductors with no atom heavier than tellurium, r²SCAN's split-off energies were typically 5% under the measured ones (in Carrier and Wei, arXiv:cond-mat/0403409), while its gaps are usually too narrow, and its spin splittings have had only one test against measurement (Sakano et al., arXiv:1205.3005)."}, "notes": ["The bands, and so the gap, were made self-consistent with spin–orbit coupling, with no atom moved.", "The crystal has an inversion, which with time reversal keeps every level twofold, so no band's spins are split.", "Coordinates of k are in the reciprocal axes of the conventional cell.", "The remaining notes are on the crystal's structure and ground state.", "The gap in r²SCAN is typically 20 to 30% too narrow, by our tests."], "structure": {"cell": {"a": 5.6, "b": 13.15, "c": 5.03}, "sites": [["Sr", "4c", 0, 0.1664, 0.25], ["Te", "4c", 0, 0.4302, 0.25], ["O", "8d", 0.1874, 0.4577, 0.5724], ["O", "8d", 0.2143, 0.3333, 0.1314]], "relaxed_in": "r²SCAN", "starting_structure": "a measured one from the Crystallography Open Database"}, "values": {"r²SCAN_gap_without_the_coupling_eV": 3.18, "r²SCAN_gap_with_the_coupling_eV": 3.19, "valence_top_at": "near k = (0, 0.38, 0)", "conduction_bottom_at": "Γ", "valence_spin_splitting_meV": 0, "valence_spin_splitting_coefficient_α_eV_Å": 0, "conduction_spin_splitting_meV": 0, "conduction_spin_splitting_coefficient_α_eV_Å": 0}, "ground_state": {"method": "r²SCAN", "program": "dft", "energy_above_hull_meV_per_atom": 0, "magnetic_order": "none"}, "notes_on_the_results": {"notes": ["Without the coupling, neither edge is a threefold level that lies clear of the other bands, so no split-off energy is given."]}, "run_times": {"this_property": ["r²SCAN+SOC single point with band energies (24 atoms, 24 k-points, with a search for the band edges over many further k-points): 19 s on 16 vCPUs (AMD EPYC)."]}}